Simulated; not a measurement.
{"step": "HCOOH* → HCOO* + H*", "covered_by": "Br*, 6 in the cell, or 5.3 a nm²", "face": "Mo(110)", "about": "Part of a network of reactions for the thermal atomic layer deposition of Mo on itself. The slab was cut from the crystal at rev-vdW-DF2's lattice (a = 3.149 Å), and is 6.7 Å thick, with its lowest 50% of atoms held. In rev-vdW-DF2's tests of this slab with Cl, CO and an adatom, a finer k-mesh than the energies' moved an energy of adsorption by up to 0.03 eV (1.5%), a wider cell (where the site was the same) by 0.02 eV (0.8%), and more held layers by 0.02 eV (0.9%), where the percentages are of those energies' mean size. ", "method": "Plane-wave PAW DFT in our DFT code. rev-vdW-DF2 made the structures and vibrations, from starts that learned potentials proposed, and r²SCAN+rVV10, optB88-vdW and RPBE are single points on those structures. optB88-vdW is close kin to rev-vdW-DF2, so their agreement shows little. RPBE has no dispersion, so it binds large fragments too weakly, to the slab and to each other. A star marks what is adsorbed. Energies are electronic, with no zero-point energy unless they say so. PET-MAD ran with D3 dispersion. The slab is Mo64, with its lowest 32 atoms held, in a cell of 1.12 nm² by 25 Å, with a dipole correction. Its k-mesh is 2×2 shifted for structures and 3×3 for energies, which are extrapolated from a Gaussian smearing of 0.2 eV. Each energy had a search for lower electronic states. rev-vdW-DF2's also tested for a magnet, and the other methods have spin only where it found one. In a bond or a structure the slab's atoms are marked (s) and the layer's (l), and z is from the slab's highest atom under the layer alone. Atoms count as bonded within 1.22 times the sum of their covalent radii plus 0.1 Å, and hollows of different stacking aren't told apart. Wavenumbers are with the slab held still, so by the reduced mass the stretch of a bond to one of its atoms is too low, by up to about half where that atom is much the lighter. The layer is held still too, so the stretch of a heavy atom's bond to one of its light atoms can be several times too low. The layer's copies are spectators, and whatever the equation names is added to them. Every structure has that same count, which stay whole on the slab but are arranged anew, and its energy is taken against the layer alone, as its own search arranged it, which needn't be the lowest way. What is added can squeeze the spectators into the rest of a small cell, which can cost more than on a wide face at this coverage. Only a metal atom that is added, bare or in a complex, may bond to spectators, and not if one of its ligands is their like. Any other bond to one counts as another species, and so as another step. Whether such a layer would form, or last at a process's temperature, isn't tested here. Each reactant and product is at its lowest found, in a cell of its own with the whole layer.", "the_layer_alone_in_rev-vdW-DF2": {"copies_by_their_bonds": {"Br to 3 Mo": 6}}, "search": "The learned potential PET-MAD began 18 scans and 40 guesses with the bonds half made, tried tops in 96 further arrangements of the spectators, and refined the lowest. DFT tried 3 of its lowest paths, and a lower one may exist. Moves between sites, of the spectators too, are taken to be faster than the step.", "known_errors": ["Against 15 barriers of small molecules on Ru, Rh, Ir and NiAl, derived from measurements (three are those of functionals that match molecular beams, one of them RPBE), the mean absolute error was 0.41 eV (46% of the mean size) in rev-vdW-DF2, 0.50 (55%) in r²SCAN+rVV10, 0.35 (39%) in optB88-vdW and 0.16 (18%) in RPBE. On average rev-vdW-DF2 put the 7 from the gas 0.56 eV (77%) too low, the 5 splittings on the surface 0.29 eV (31%) too low and the 3 recombinations 0.28 eV (22%) too high. In rev-vdW-DF2, 29 differences between them of over 0.2 eV (0.87 on average) were 58% off, and 86% had the right sign. So rev-vdW-DF2 missed our pass mark (0.2 eV and 25%, with differences under 50% off and 85% right in sign). RPBE met it. Trends between faces are barely tested. No measured case had a halogen, a precursor or a large ligand, or was on Mo or a silicide.", "That check is of clean faces. Among spectators only two values were checked, water's binding among O on Ru and CO's barrier to burning among O on Rh (with 0.44 of a layer, against the measured 0.5), and the mean absolute error was 0.18 eV (20% of the mean size) in rev-vdW-DF2, 0.33 (37%) in r²SCAN+rVV10, 0.18 (21%) in optB88-vdW and 0.27 (30%) in RPBE. These are too few for a pass.", "A lower arrangement may exist. A fragment that is no step's reactant has seldom had such a start.", "Of 161 random states and tops on covered faces, a search twice as long from another seed found one lower by over 0.1 eV for 29 (18%), by 1.12 eV at most, and only a higher one for 25. It found one for 1 of the 2 that had none.", "In 14 random cases with no spin in the narrower cells, VASP's r²SCAN+rVV10 gave the saddles' heights over their two ends within 0.008 eV of this program's on average (1.0% of their mean size), and 0.04 eV at worst."], "outcome": "The top is a saddle that was converged on DFT's forces, with a negative curvature along its mode. DFT relaxations from its two sides gave the structures before and after it. Those could stop at 0.05 eV/Å, so either may be a shelf and no true minimum.", "top_above_the_reactants_eV": {"covered": {"rev-vdW-DF2": 0.47, "r²SCAN+rVV10": 0.59, "optB88-vdW": 0.46, "RPBE": 0.18, "range": "0.41 eV, 96% of their mean size (0.13 eV without RPBE)"}, "clean": {"rev-vdW-DF2": 0.6, "r²SCAN+rVV10": 0.62, "optB88-vdW": 0.68, "RPBE": 0.6}}, "top_above_the_free_molecule_eV": {"covered": {"rev-vdW-DF2": -0.57, "r²SCAN+rVV10": -0.7, "optB88-vdW": -0.58, "RPBE": 0.36, "range": "1.06 eV, 192% of their mean size (0.13 eV without RPBE)", "signs": "differ, but only by RPBE's"}, "clean": {"rev-vdW-DF2": -1.09, "r²SCAN+rVV10": -1.32, "optB88-vdW": -1.04, "RPBE": -0.07}}, "top_above_the_products_eV": {"covered": {"rev-vdW-DF2": 1.55, "r²SCAN+rVV10": 1.71, "optB88-vdW": 1.58, "RPBE": 1.39, "range": "0.32 eV, 21% of their mean size (0.16 eV without RPBE)"}, "clean": {"rev-vdW-DF2": 1.74, "r²SCAN+rVV10": 1.86, "optB88-vdW": 1.79, "RPBE": 1.66}}, "reaction_energy_eV": {"covered": {"rev-vdW-DF2": -1.08, "r²SCAN+rVV10": -1.11, "optB88-vdW": -1.12, "RPBE": -1.21, "range": "0.13 eV, 12% of their mean size (0.04 eV without RPBE)", "signs": "agree"}, "clean": {"rev-vdW-DF2": -1.14, "r²SCAN+rVV10": -1.24, "optB88-vdW": -1.11, "RPBE": -1.06}}, "rise_of_the_top_from_the_clean_face_eV": {"rev-vdW-DF2": 0.52, "r²SCAN+rVV10": 0.62, "optB88-vdW": 0.46, "RPBE": 0.43, "range": "0.19 eV, 37% of their mean size (0.16 eV without RPBE)", "signs": "agree"}, "rates": {"about": "By transition-state theory, at kT/h over the highest in free energy of the top and the two sides, with no tunnelling, diffusion or count of equivalent paths. Where two fragments meet, a constant is per site, and is to be multiplied by both coverages. The adsorbate's atoms vibrate harmonically on a rigid slab, with imaginary modes and those under 50 cm⁻¹ raised to that, which understates the entropy of what is loosely bound. They leave out the layer's own vibrations and the entropy of its arrangements.", "°C": [200, 300, 400], "forward": {"rev-vdW-DF2_zero_point_change_to_the_top_eV": -0.16, "rev-vdW-DF2_prefactor_over_the_top_at_300_°C_per_s": "5.9e+13", "log10_rate_constant_per_s": {"rev-vdW-DF2": [10.4, 11.1, 11.5], "r²SCAN+rVV10": [9.1, 10.0, 10.6], "optB88-vdW": [10.5, 11.2, 11.6], "RPBE": [13.0, 13.1, 13.1], "range": [3.9, 3.1, 2.5], "range_without_RPBE": [1.4, 1.2, 1.0]}}, "backward": {"rev-vdW-DF2_zero_point_change_to_the_top_eV": -0.08, "rev-vdW-DF2_prefactor_over_the_top_at_300_°C_per_s": "2.8e+13", "log10_rate_constant_per_s": {"rev-vdW-DF2": [-2.3, 0.5, 2.5], "r²SCAN+rVV10": [-3.9, -0.8, 1.4], "optB88-vdW": [-2.6, 0.3, 2.3], "RPBE": [-1.1, 1.4, 3.2], "range": [2.8, 2.2, 1.8], "range_without_RPBE": [1.6, 1.3, 1.1]}}, "from_the_gas": {"about": "Of an ideal gas that is trapped at every collision, and then either leaves or takes this step, on 15 sites a nm². It assumes a free way to where the path begins, which may be a ready hole in the layer, so the real chance may be orders of magnitude lower.", "collisions_per_site_and_s_at_10_Pa": [12000.0, 11000.0, 10000.0], "log10_chance_per_collision_if_the_way_in_is_free": {"rev-vdW-DF2": [0.0, 0.0, 0.0], "r²SCAN+rVV10": [0.0, 0.0, 0.0], "optB88-vdW": [0.0, 0.0, 0.0], "RPBE": [-7.2, -6.7, -6.3], "range": [7.2, 6.7, 6.3], "range_without_RPBE": [0.0, 0.0, 0.0]}}}, "in_rev-vdW-DF2": {"apart": {"HCOOH*": "O to 2 Mo; C to 3 Mo; O to 1 Mo", "H*": "H to 3 Mo", "HCOO*": "O to 1 Mo (×2)"}, "along_the_path": {"before": {"eV_against_the_top_on_the_structures_mesh": -0.15, "parting_O4–H5_Å": 1.03, "bonded": "O to 1 Mo"}, "top": {"eV_against_the_top_on_the_structures_mesh": 0.0, "parting_O4–H5_Å": 1.29, "bonded": "O to 1 Mo"}, "after": {"eV_against_the_top_on_the_structures_mesh": -1.18, "parting_O4–H5_Å": 2.78, "bonded": "O to 1 Mo (×2); H to 3 Mo"}}, "at_the_top": {"bonds_to_the_slab_Å": {"O1–Mo(s)": [2.15]}, "own_bonds_Å": {"O1–C2": 1.27, "C2–H3": 1.1, "C2–O4": 1.27}, "bader_charge_e": -0.47, "bader_charges_e": {"O1": -1.18, "C2": 1.57, "H3": 0.08, "O4": -1.08, "H5": 0.13}, "work_function_eV": {"the_layer_alone": 4.43, "with_it": 4.24}, "wavenumbers_cm-1": "1164i 95 105 137 230 286 302 681 825 964 1041 1306 1324 1550 2952", "to_the_nearest_spectators_Å": ["O4–Br(l) 3.32", "O1–Br(l) 3.34", "C2–Br(l) 3.36"], "structure_Å": "O1 0.00 0.00 2.19; C2 -0.68 -0.57 3.08; H3 -0.35 -0.46 4.13; O4 -1.73 -1.27 2.89; H5 -1.97 -1.21 1.63; Mo(s) -0.29 -0.09 0.06; Br(l) -2.48 -4.39 2.03; Br(l) 2.96 1.53 2.04; Br(l) -2.98 1.65 2.03"}}, "notes": ["In RPBE the reactant lies above the free molecule at this structure, so barriers and rates from that state mean little there."], "doubts": ["The barrier to getting through the layer from the gas has no estimate here, and may be what limits this step."], "run_times": ["a search for a fragment's layers with the learned potential PET-MAD (78 atoms): 1,186 s on 16 vCPUs (AMD EPYC).", "anneals by molecular dynamics, and relaxations with a learned potential, and not DFT (70 atoms): 137 s on one shared H100.", "relaxations with a learned potential, and not DFT (70 atoms): 1 s on one shared H100.", "rev-vdW-DF2 relaxation of a slab in our DFT code, 5 runs (70 atoms): 35 to 136 s each on 16 vCPUs (AMD EPYC, Intel Xeon).", "rev-vdW-DF2 single point on a slab in our DFT code, with a search for lower electronic states, 4 runs (70 to 75 atoms): 18 to 619 s each on 16 vCPUs (AMD EPYC, Intel Xeon).", "a search for a fragment's poses with the learned potential PET-MAD (69 atoms): 295 s on 16 vCPUs (AMD EPYC).", "a search for a step's saddles with the learned potential PET-MAD, 2 runs (69 to 75 atoms): 692 to 805 s each on 16 vCPUs (AMD EPYC).", "a search for a fragment's poses among spectators with the learned potential PET-MAD (75 atoms): 291 s on 16 vCPUs (AMD EPYC).", "rev-vdW-DF2 search for a saddle and its ends in our DFT code, with the learned potential PET-MAD choosing the steps (75 atoms): 1,164 s on 16 vCPUs (AMD EPYC).", "r²SCAN+rVV10 single point on a slab in our DFT code, with a search for lower electronic states, 2 runs (70 to 75 atoms): 139 to 357 s each on 16 vCPUs (AMD EPYC, Intel Xeon).", "optB88-vdW single point on a slab in our DFT code, with a search for lower electronic states, 2 runs (70 to 75 atoms): 46 to 65 s each on 16 vCPUs (AMD EPYC, Intel Xeon).", "RPBE single point on a slab in our DFT code, with a search for lower electronic states, 2 runs (70 to 75 atoms): 48 to 76 s each on 16 vCPUs (Intel Xeon).", "rev-vdW-DF2 force constants of an adsorbate by finite differences in our DFT code (75 atoms): 516 s on 16 vCPUs (AMD EPYC)."]}